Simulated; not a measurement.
{"formula": "Tl2CdCl2F2", "space_group": "I4/mmm", "property": "refractive index and optical absorption", "method": {"name": "r²SCAN by independent particles, moved to HSE06's gap, without excitons, local fields, phonons or spin–orbit coupling", "program": "dft", "known_error": "In our tests on 54 crystals with direct gaps over 1.2 eV, it missed the refractive index measured below the gap by 3% on average, while Abbe numbers were about a quarter too high, and absorption near the edge was often only half the measured."}, "notes": ["If p, d or f levels of Tl form a band edge, spin–orbit coupling mixes them, which can brighten a weak or forbidden transition, though not one that parity forbids.", "The onsets share the error of HSE06's gap. In our tests on 150 semiconductors to which it gave 1 to 4 eV, HSE06 missed the measured gap by 0.3 eV on average, and was up to about 1 eV too narrow in ionic ones.", "In our tests on five halides of Tl or Pb, HSE06's gap with the coupling was 0.4 to 1.0 eV narrower than the measured one.", "Coordinates of k are in the reciprocal axes of the conventional cell.", "The remaining notes are on the crystal's structure and ground state.", "Without spin–orbit coupling, the gap in r²SCAN of a halide of Tl or Pb is typically about 10% too narrow.", "With spin–orbit coupling a gap in r²SCAN is usually too narrow, so it needn't be nearer the real one than the gap without."], "caution": "Some of these results are doubtful; see the notes after them.", "values": {"refractive_index_at_long_wavelengths": 1.95, "electronic_permittivity": 3.79, "refractive_index_at_589_nm": 2.0, "refractive_index_at_589_nm_by_polarisation": {"across c": 2.01, "along c": 2.0}, "birefringence_at_long_wavelengths": 0.003, "birefringence_at_589_nm": 0.006, "abbe_number": 24, "onset_of_direct_absorption_at_1_per_μm_eV": 4.46, "onset_above_band_gap_eV": 0.72, "onset_of_direct_absorption_at_10_per_μm_eV": 4.62, "direct_absorption_at_589_nm_per_μm": 0, "efficiency_of_an_ideal_solar_cell_0.5_μm_thick_by_direct_absorption_percent": 0.0}, "structure": {"cell": {"a": 4.531, "c": 15.75}, "sites": [["Tl", "4e", 0, 0, 0.3715], ["Cd", "2a", 0, 0, 0], ["Cl", "4e", 0, 0, 0.1642], ["F", "4c", 0, 0.5, 0]], "relaxed_in": "r²SCAN", "starting_structure": "a calculated one from the Alexandria database"}, "ground_state": {"method": "r²SCAN", "program": "dft", "energy_above_hull_meV_per_atom": 0, "magnetic_order": "none"}, "notes_on_the_results": {"notes": ["Every transition is moved up by 0.52 eV, which makes the least direct gap 4.42 eV, as in HSE06. The band gap in HSE06 is 3.74 eV, and without phonons nothing is absorbed between the two.", "The transition across r²SCAN's least direct gap, at a point near k = (0.5, 0, 0), is weak: its Kane energy 2|p|²/m is 0.08 eV, as a mean over polarisations (0.00 across c and 0.25 along c). The first transition at that point whose mean Kane energy is 1 eV or more lies 0.05 eV higher.", "The polarisations' onsets lie close together: their spread, from where one reaches 1 per μm to where all do, is 0.07 eV.", "Up to 11 eV, the mean ε₂, smoothed by 0.1 eV, has peaks of 1.7 at 4.8 eV, 6.9 at 7.1 eV and 2.7 at 10.3 eV.", "Spin–orbit coupling, which is left out, narrows the least direct gap by 0.20 eV, and may move the onsets by as much."]}, "run_times": {"this_property": ["HSE06 single point with band energies (7 atoms, 32 k-points, bands at 3 k-points): 10 s on 16 vCPUs (Intel Xeon).", "r²SCAN single point with independent-particle optics (7 atoms, 100 k-points, 50-point k-mesh for the optics, 68 bands, k·p interpolation between the k-points): 39 s on 4 vCPUs (Intel Xeon).", "r²SCAN single point with independent-particle optics (7 atoms, 100 k-points, 1 k-point for the optics, 16 empty bands): 10 s on 4 vCPUs (Intel Xeon).", "Together these used 5.9 vCPU-minutes."]}}